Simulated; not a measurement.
{"formula": "Ba3Pt4Sb4", "space_group": "Immm", "property": "optical response and colour of a metal", "method": {"name": "r²SCAN+rVV10", "program": "dft", "known_error": "In our tests on 21 metals, its reflectance near 633 nm missed the measured one by 4 percentage points in the median, but by 19 to 28 in copper, TiN and AuAl₂, and in an earlier test by 38 in VN."}, "notes": ["The spectrum is that of independent particles, without local fields or spin–orbit coupling. The free electrons' damping isn't calculated, but taken as 0.1 eV. The transitions between bands are smeared by 0.1 eV, and their lifetimes, which would smooth peaks and dips, are left out.", "A reflectance is a flat surface's at normal incidence, and the colour is that of its mirror reflection in daylight. They and ε are means over polarisations. The film is free-standing and has that mean ε, and the sunlight is AM1.5G. The sphere is far smaller than the wavelength, and a value for a range is a mean over photon energy.", "The lowest plasmon is taken as the first energy at which ε₁ rises through zero with an ε₂ under 2, or under 5 if that zero is sharp. The strongest peak of energy loss can lie far higher. Over 8 eV ε₁ often grazes zero, so the plasmon can be many eV wide, and another zero could have counted. Its energy hasn't been tested against measurement."], "values": {"unscreened_plasma_energy_of_free_electrons_eV": 3.17, "least_unscreened_plasma_energy_over_polarisations_eV": 1.92, "polarisation_of_plasmon_and_onset": "along a", "lowest_plasmon_eV": 11.67, "interband_onset_eV": null, "reflectance_percent": {"450 nm": 39, "550 nm": 43, "633 nm": 51, "650 nm": 52}, "permittivity_at_633_nm": {"ε1": -3.4, "ε2": 14}, "interband_ε2": {"0.5 eV": 37, "0.75 eV": 27, "1 eV": 25, "1.25 eV": 24, "1.5 eV": 19, "2 eV": 13, "3 eV": 8.2, "5 eV": 6.9}, "plasmonic_quality_−ε1/ε2_at_633_nm": 0.24, "colour_CIELAB": {"L*": 73, "a*": 6, "b*": 7, "C*": 9}, "sunlight_absorbed_by_an_opaque_piece_percent": 49, "daylight_through_a_10_nm_film_percent": 41, "width_of_hyperbolic_range_eV": 0.0, "absorption_of_a_small_sphere_in_water_um2_per_um3": {"400 to 700 nm": 23, "700 to 1350 nm": 7.1}, "mean_interband_ε2_from_800_to_2500_nm": 25}, "structure": {"cell": {"a": 4.717, "b": 4.85, "c": 25.926}, "sites": [["Ba", "2a", 0, 0, 0], ["Ba", "4j", 0.5, 0, 0.145], ["Pt", "4i", 0, 0, 0.4474], ["Pt", "4j", 0.5, 0, 0.298], ["Sb", "4i", 0, 0, 0.2491], ["Sb", "4j", 0.5, 0, 0.4023]], "relaxed_in": "r²SCAN+rVV10", "starting_structure": "a calculated one from the Alexandria database"}, "ground_state": {"method": "r²SCAN+rVV10", "program": "dft", "energy_above_hull_meV_per_atom": 39, "magnetic_order": "none"}, "notes_on_the_results": {"notes": ["The free electrons' plasma energy is 3.17 eV (4.0 along a, 3.2 along b and 1.9 along c). The plasmon is given for light polarised along a, where the crystal conducts best. That polarisation's ε₁ first rises through zero at 1.04 eV, but with an ε₂ of 25 that is too damped to count as a plasmon. The lowest zero that is sharp, or has little loss, is the plasmon at 11.67 eV.", "For light polarised along a, the ε₂ of the transitions between bands is already over 1 at 0.3 eV, the lowest energy that is looked at, so no onset is given. A clear window, in which it stays under 1 just above the plasmon, is looked for only where the plasmon lies under 5 eV.", "At 633 nm, by axis, ε is −7.8 + 19i along a, 0.38 + 9.9i along b and −2.6 + 12i along c. Depending on the polarisation, it reflects 62% along a, 41% along b and 51% along c, a contrast of 21 points.", "The absorption of a small sphere of it in water has no strong, clear peak between 0.5 and 5 eV, but rises to 49 μm² per μm³ by 5 eV. The sphere's plasmon needs ε₁ near −3.5 and a small ε₂.", "From 5.21 eV to 6.75 eV, ε₁ is negative for one polarisation and positive for another, and that is the widest of several such stretches. But to count as hyperbolic it has to be larger in size than ε₂ in both, and no such range is 0.05 eV wide. Within that stretch it comes nearest at 6.22 eV, where ε is −0.65 + 5.8i along a, 0.83 + 5.7i along b and −0.70 + 4.9i along c."]}, "run_times": {"this_property": ["r²SCAN+rVV10 single point with independent-particle optics (11 atoms, 200 k-points, 199 bands, k·p interpolation between the k-points): 5.3 min on 4 vCPUs (AMD EPYC)."]}}